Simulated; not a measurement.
{"formula": "Ca3Ti2O7", "space_group": "Cmc2_1", "property": "pair of antisites", "of": {"defect": "Ca and Ti on each other's sites", "charge": 0}, "method": {"name": "r²SCAN supercell, relaxed in a fixed cell", "program": "dft", "known_error": "It wasn't checked against measurement; in seven tests a larger cell changed it by up to 0.34 eV, and may change it by more where the two atoms aren't neighbours or leave their sites."}, "notes": ["Two nearby atoms of unlike elements, from among Ca and Ti, were exchanged in a supercell of 96 atoms that repeats every 10.9 Å, and all atoms were relaxed in the fixed cell.", "Only the neutral defect was calculated, though in a crystal with a gap a charged one may cost less.", "An element's sites are numbered in the order in which the structure lists them.", "The remaining notes are on the crystal's structure and ground state.", "The gap in r²SCAN is typically 20 to 30% too narrow, by our tests."], "structure": {"cell": {"a": 19.385, "b": 5.406, "c": 5.451}, "sites": [["Ca", "4a", 0, 0.2462, 0], ["Ca", "8b", 0.1876, 0.2415, 0.0761], ["Ti", "8b", 0.0996, 0.2499, 0.5438], ["O", "4a", 0, 0.3215, 0.5516], ["O", "8b", 0.0843, 0.0388, 0.2446], ["O", "8b", 0.1121, 0.4601, 0.824], ["O", "8b", 0.1976, 0.1861, 0.5164]], "relaxed_in": "r²SCAN", "starting_structure": "a calculated one from the Materials Project"}, "values": {"energy_to_exchange_two_nearby_atoms_eV": 2.36}, "ground_state": {"method": "r²SCAN", "program": "dft", "energy_above_hull_meV_per_atom": 11, "magnetic_order": "none"}, "notes_on_the_results": {"notes": ["The cheapest pair is Ca2–Ti (3.24 Å), whose exchange takes 2.36 eV.", "The mean distance to the atoms that were nearest to each site goes from 2.37 to 2.00 Å with Ti on Ca2's site (5 O, which end at 1.84 to 2.29 Å) and from 1.96 to 2.23 Å with Ca on Ti's site (6 O). The distances that shorten by 0.4 Å or more, to under 3.6 Å, are 2 O–Ti from 2.31 to 1.87 Å, 1 O–Ti from 2.43 to 1.93 Å, 1 Ca–O from 4.06 to 3.51 Å, 1 O–Ti from 4.03 to 3.60 Å, 3 O–O from 3.41 to 2.84 Å, 2 O–O from 3.96 to 3.03 Å and 2 more, which may include new bonds. One O atom moves by 0.7 Å.", "The crystal's gap in r²SCAN is 2.90 eV, and the swap leaves no level deep in it, and no free electrons or holes. Its filled levels lie up to about 0.3 eV above the valence band.", "A learned potential (PET-OMat) gave DFT its first guesses, and found no other low minimum by pushing the atoms around this pair, leaving aside any in which it goes back. Also relaxed: Ca2–Ti (3.07 Å) from a pushed guess, 0.03 eV higher; Ca2–Ti (3.37 Å), 0.06 eV higher; Ca2–Ti (3.07 Å) from its first guess, 0.07 eV higher; Ca2–Ti (3.16 Å), 0.08 eV higher. Further pairs were relaxed only with that potential, which puts Ca1–Ti (3.35 Å), Ca1–Ti (3.54 Å), Ca1–Ti (3.31 Å) and Ca1–Ti (3.15 Å) higher, though it can misrank them."]}, "run_times": {"this_property": ["The learned potential PET-OMat, relaxations of a supercell with an antisite pair (96 atoms, 8 defect positions): 89 s on 16 vCPUs (AMD EPYC).", "r²SCAN relaxation in a fixed cell, 6 runs (96 atoms, 9 k-points): from 47 s (5 steps) to 73 s (6 steps) on 16 vCPUs (AMD EPYC), summing to 5.9 min.", "r²SCAN single point, 16 runs: from 14 s (24 atoms, 64 k-points) to 2.3 min (96 atoms, 16 k-points) on 16 vCPUs, summing to 20 min.", "r²SCAN single point (24 atoms, 36 k-points): 20 s on 4 vCPUs (AMD EPYC).", "Together these used 7.2 vCPU-hours.", "Its runs, timed or not, include those on the perfect crystal."]}}